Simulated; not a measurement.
{"formula": "Ni3P", "space_group": "I-4", "property": "the elastic constants, and the bulk, shear and Young's moduli", "method": {"name": "small strains, starting from the crystal as relaxed in LAK", "program": "VASP 6.6.1", "run_in": "LAK", "as_run": ["VASP strained the relaxed crystal, in LAK."], "in_general": "The cell is strained slightly along each independent direction, its atoms are relaxed, and the elastic constants are read from the stresses, in the ground state's own method and magnetic order. The moduli are Hill's means for a dense polycrystal at 0 K. They say how a perfect crystal gives at first, and nothing of when it yields or breaks. Our DFT code, VASP or ABINIT gives the forces and stresses, and our own scripts fit the constants to them. Outside our DFT code they also relax the atoms, and they correct VASP's stress for its cutoff."}, "notes": ["VASP strained the relaxed crystal, in LAK."], "values": {"bulk_modulus_in_GPa": null, "shear_modulus_in_GPa": null, "Young's_modulus_in_GPa": null}, "structure": {"cell": {"a": 8.977, "c": 4.387}, "sites": [["Ni", "8g", 0.0318, 0.1345, 0.2294], ["Ni", "8g", 0.0772, 0.6118, 0.0089], ["Ni", "8g", 0.1685, 0.7203, 0.4977], ["P", "8g", 0.0481, 0.2148, 0.7317]], "relaxed_in": "LAK", "starting_structure": "a measured one from the Crystallography Open Database"}, "notes_on_the_results": {"notes": ["Stiffness: no result. A strained cell's calculation didn't finish."]}, "run_times": {"this_calculation": ["The learned potential PET-OMat, finite-difference Hessian to precondition DFT's relaxation, 3 runs (16 atoms): 12 to 14 s each on 4 vCPUs (Intel Xeon), summing to 38 s.", "VASP, LAK relaxation in a fixed cell for the elastic constants, 2 runs (16 atoms, 13×13×13 k-mesh): 8.2 h (12 steps) and 9.2 h (11 steps) on 32 vCPUs.", "VASP, LAK relaxation in a fixed cell for the elastic constants, unfinished (16 atoms, 13×13×13 k-mesh): 10 h on 32 vCPUs (Intel Xeon).", "Together these used 877 vCPU-hours."]}}